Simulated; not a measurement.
{"formula": "CuMg14AlO16", "space_group": "Pmmm", "property": "lattice thermal conductivity", "of": {"temperature_K": 300}, "method": {"name": "the phonons' Boltzmann equation with three-phonon, four-phonon and isotope scattering, and wave-like tunnelling between branches, on forces from r²SCAN", "program": "The DFT code, phono3py 4.13 and FourPhonon 1.3, with our own scripts for the force constants", "known_error": "In our test of r²SCAN near 300 K on 44 crystals that are bonded in three dimensions, it lay typically 13% above single crystals' measured values and 50% above polycrystals', and one in ten was off by a factor of 2."}, "notes": ["The conductivity is a mean over directions, for the perfect lattice as it is at 0 K, whether or not that survives to this temperature.", "The force constants were fitted to the forces in 46 randomly displaced supercells, with Born charges found by perturbation theory with r²SCAN.", "The strongest bonds set the cubic forces' share, which says little of a loosely held atom.", "The carriers' medians are weighted by the heat that each mode carries, and that of the free path needn't be the product of the other two. These medians follow whichever modes still carry the heat, so more scattering can raise them.", "Branches are counted from the lowest at each wavevector.", "The phonons' mesh has 225 wavevectors, and a listed mode's share of the heat is that of all its equivalent wavevectors together. The modes nearest Γ also stand for the longer waves that the mesh misses, so their shares, and those of the lowest frequencies, depend on the mesh.", "Tunnelling between branches is in the conductivity, and is left out of the shares of the heat and of the medians.", "This cell is nearly made up of copies of a smaller one, whose branches it folds together, so tunnelling's share isn't settled. In our test, on structures that a learned potential relaxed and with its forces, practically pure MgO, Si and AlN in cells of 16 to 64 atoms got 11 to 25% less conductivity than in their own cells, and up to 22% of it counted as tunnelling, against under 1%.", "The crystal is taken as perfectly ordered, and any mixing of its elements on one kind of site, as in a solid solution, would usually lower the conductivity, and greatly if their masses differ widely.", "An element's sites are numbered in the order in which the structure lists them.", "Wavevectors q are in the reciprocal axes of the conventional cell.", "The remaining notes are on the crystal's structure and ground state.", "r²SCAN binds monovalent Cu in oxides too weakly against divalent Cu and the metal, by about 0.1 eV for each Cu atom in our test against measurement. So it makes Cu₂O unstable against CuO and Cu, though the real one is stable.", "r²SCAN puts Cu's and Ag's filled d levels too high, so such a compound's gap is typically 0.8 to 1.5 eV too narrow, and can close."], "caution": "Some of these results are doubtful; see the notes after them.", "values": {"conductivity_W_per_m_K": 11, "conductivity_by_axis_W_per_m_K": null, "isotopically_pure_conductivity_W_per_m_K": 11, "conductivity_in_100_nm_grains_W_per_m_K": 6.7, "frequency_below_which_heat_is_carried_in_100_nm_grains_cm-1": {"50%": 203, "90%": 432}, "percent_of_heat_by_the_lowest_three_branches_in_100_nm_grains": 24, "lattice_thermal_diffusivity_mm2_per_s": 3.3, "isochoric_heat_capacity_MJ_per_m3_K": 3.32, "heat_carriers": {"median_free_path_nm": 54, "median_speed_km_per_s": 5.2, "median_lifetime_ps": 9.4, "percent_of_heat_capacity_that_carries_half_the_heat": 0.22}, "frequency_below_which_heat_is_carried_cm-1": {"50%": 85, "90%": 349}, "percent_of_heat_by_frequency_cm-1": {"0 to 50": 14, "50 to 100": 39, "100 to 150": 8, "150 to 200": 10, "200 to 250": 10, "250 to 300": 5, "300 to 350": 5, "350 to 400": 3, "400 to 450": 2, "over 450": 5}, "percent_of_heat_by_branch": {"1": 14, "2": 36, "3": 4, "4": 3, "5": 5, "6": 2, "7 to 96": 36}, "modes_that_carry_the_most_heat": [{"branch": 2, "at": "q = (1/9, 0, 0)", "equivalent_wavevectors": 2, "frequency_cm-1": 54, "speed_km_per_s": 5.8, "lifetime_ps": 110, "percent_of_heat": 9.8}, {"branch": 1, "at": "q = (1/9, 0, 0)", "equivalent_wavevectors": 2, "frequency_cm-1": 53, "speed_km_per_s": 5.7, "lifetime_ps": 110, "percent_of_heat": 9.5}, {"branch": 2, "at": "q = (0, 0, 1/5)", "equivalent_wavevectors": 2, "frequency_cm-1": 47, "speed_km_per_s": 5.8, "lifetime_ps": 110, "percent_of_heat": 8.8}, {"branch": 2, "at": "q = (1/9, 1/5, 0)", "equivalent_wavevectors": 4, "frequency_cm-1": 70, "speed_km_per_s": 5.2, "lifetime_ps": 53, "percent_of_heat": 6.1}, {"branch": 2, "at": "q = (1/9, 0, 1/5)", "equivalent_wavevectors": 4, "frequency_cm-1": 71, "speed_km_per_s": 5.5, "lifetime_ps": 45, "percent_of_heat": 5.8}, {"branch": 2, "at": "q = (0, 1/5, 0)", "equivalent_wavevectors": 2, "frequency_cm-1": 48, "speed_km_per_s": 5.8, "lifetime_ps": 30, "percent_of_heat": 2.4}, {"branch": 1, "at": "q = (0, 0, 1/5)", "equivalent_wavevectors": 2, "frequency_cm-1": 47, "speed_km_per_s": 5.7, "lifetime_ps": 22, "percent_of_heat": 1.7}, {"branch": 1, "at": "q = (0, 1/5, 0)", "equivalent_wavevectors": 2, "frequency_cm-1": 47, "speed_km_per_s": 5.7, "lifetime_ps": 18, "percent_of_heat": 1.3}], "heat_capacity_weighted_anharmonic_linewidth_percent_of_frequency": 2.8, "cubic_forces_at_classical_thermal_displacements_percent_of_harmonic": 13, "four_phonon_percent_of_heat_carrying_phonons_scattering": 12, "tunnelling_percent_of_conductivity": null}, "structure": {"cell": {"a": 4.176, "b": 8.404, "c": 8.468}, "sites": [["Cu", "1a", 0, 0, 0], ["Mg", "1e", 0, 0.5, 0], ["Mg", "1g", 0, 0.5, 0.5], ["Mg", "2o", 0.5, 0.2472, 0], ["Mg", "2p", 0.5, 0.2499, 0.5], ["Mg", "2s", 0.5, 0, 0.2447], ["Mg", "2t", 0.5, 0.5, 0.248], ["Mg", "4u", 0, 0.2477, 0.2453], ["Al", "1c", 0, 0, 0.5], ["O", "1b", 0.5, 0, 0], ["O", "1d", 0.5, 0, 0.5], ["O", "1f", 0.5, 0.5, 0], ["O", "1h", 0.5, 0.5, 0.5], ["O", "2m", 0, 0.262, 0], ["O", "2n", 0, 0.237, 0.5], ["O", "2q", 0, 0, 0.2844], ["O", "2r", 0, 0.5, 0.2558], ["O", "4v", 0.5, 0.2486, 0.2507]], "relaxed_in": "r²SCAN", "starting_structure": "a calculated one from the Materials Project"}, "ground_state": {"method": "r²SCAN", "program": "dft", "energy_above_hull_meV_per_atom": 55, "magnetic_order": "none"}, "notes_on_the_results": {"notes": ["The values by direction aren't settled, since the mesh of phonons is too coarse for them.", "The conductivity would be 20% higher without four-phonon scattering, and 1% lower in the relaxation-time approximation.", "Our own correction for the longest sound waves, which phono3py's mesh samples poorly, gives 18% of the conductivity.", "The grains' walls are taken to scatter every phonon. The conductivity in grains includes 1.5 W/(m K) of tunnelling, which was calculated again with the walls' scattering added to the modes' widths.", "Tunnelling isn't calculated again for the mean values without four-phonon scattering and with one isotope of each element, but is held at 1.5 W/(m K).", "By the fitted force constants, the lowest optical mode at Γ is 81 cm⁻¹, moving the atoms mostly along a, with 70% of its kinetic energy on Al and 28% on O (25% on O2); and the lowest mode of the waves that double the cell, at q = (0, 1/2, 0), is 81 cm⁻¹, moving the atoms mostly along a, with 72% of its kinetic energy on Al and 22% on O (21% on O2). A mode can be low because its atoms are heavy, so these shares needn't show which atom is held most loosely.", "A separate calculation of its harmonic spectrum, by frozen waves, found no imaginary mode at its own wavevectors.", "The remaining notes are on the crystal's structure and ground state.", "Learned potentials relaxed some other structures of this formula and put them higher, and DFT didn't calculate them, so one may still be lower."]}, "run_times": {"this_property": ["Drawing of randomly displaced supercells: 4 s on 4 vCPUs (AMD EPYC).", "r²SCAN single point, 50 runs: from 16 s (128 atoms, 4 k-points) to 2.0 min (160 atoms, 18 k-points) on 16 vCPUs (AMD EPYC), summing to 30 min.", "r²SCAN DFPT permittivity and Born charges with their ground state (32 atoms, 60 k-points, further k-points of its own for the field's response): 36 s on 16 vCPUs (AMD EPYC).", "phono3py and FourPhonon, phonon Boltzmann transport with three-phonon scattering and randomly sampled four-phonon processes, after a fit of force constants to given forces (32 atoms, 225 three-phonon q-points): 5.3 min on 16 vCPUs (Intel Xeon).", "Together these used 9.7 vCPU-hours."]}}